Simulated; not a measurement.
{"formula": "Rb2H7P3O9", "space_group": "P-1", "property": "band gap", "method": {"name": "HSE06, without phonons or spin–orbit coupling, but for the values that name the coupling", "program": "dft"}, "notes": ["Coordinates of k are in the reciprocal axes of the conventional cell."], "structure": {"cell": {"a": 7.783, "b": 8.731, "c": 9.32, "alpha": 79.57, "beta": 67.25, "gamma": 88.53}, "sites": [["Rb", "2i", 0.0921, 0.0772, 0.1504], ["Rb", "2i", 0.1951, 0.5935, 0.0966], ["H", "2i", 0.148, 0.5952, 0.5001], ["H", "2i", 0.2466, 0.9119, 0.4248], ["H", "2i", 0.1978, 0.2552, 0.6353], ["H", "2i", 0.347, 0.2856, 0.2635], ["H", "2i", 0.4264, 0.5065, 0.664], ["H", "2i", 0.4296, 0.9068, 0.622], ["H", "2i", 0.4568, 0.8265, 0.2208], ["P", "2i", 0.0306, 0.7217, 0.512], ["P", "2i", 0.3525, 0.359, 0.7527], ["P", "2i", 0.4448, 0.8955, 0.7684], ["O", "2i", 0.0044, 0.2414, 0.6389], ["O", "2i", 0.1347, 0.3172, 0.3333], ["O", "2i", 0.1472, 0.8595, 0.5268], ["O", "2i", 0.1799, 0.3721, 0.893], ["O", "2i", 0.2577, 0.9048, 0.8961], ["O", "2i", 0.3289, 0.2612, 0.6363], ["O", "2i", 0.4027, 0.9849, 0.2536], ["O", "2i", 0.4831, 0.2738, 0.1993], ["O", "2i", 0.4823, 0.7126, 0.206]], "relaxed_in": "r²SCAN", "starting_structure": "a measured one from the Crystallography Open Database"}, "values": {"band_gap_eV": 8.12, "gap_type": "indirect, but nearly direct", "valence_top_at": "zone-boundary point k = (0, 0.5, 0)", "conduction_bottom_at": "Γ", "least_direct_gap_eV": 8.13, "least_direct_gap_at": "Γ", "band_gap_with_spin_orbit_eV": 8.12}, "ground_state": {"method": "r²SCAN", "program": "dft", "energy_above_hull_meV_per_atom": 19, "band_gap_eV": 7.05, "magnetic_order": "none"}, "notes_on_the_results": {"notes": ["Spin–orbit coupling doesn't change the gap in r²SCAN on this structure, and so is taken not to change HSE06's."], "on_the_method": {"known_error": "In our tests on 19 crystals other than halides to which it gave over 6 eV, HSE06 missed the measured gap, mostly an edge of absorption, by 0.65 eV on average, and was usually too narrow."}}, "run_times": {"this_property": ["HSE06 single point with band energies (42 atoms, 12 k-points, bands at 6 k-points): 36 s on 16 vCPUs (AMD EPYC).", "r²SCAN+SOC single point with band energies (42 atoms, 18 k-points, with a search for the band edges over many further k-points): 28 s on 16 vCPUs (AMD EPYC).", "Together these used 17 vCPU-minutes.", "Of these, the runs added for a study of the band edges with spin–orbit coupling (methods run: r²SCAN+SOC) used 7.5 vCPU-minutes.", "A calculation may also rest on runs that weren't added for it."]}}